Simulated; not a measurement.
{"formula": "PtCu8Au2", "space_group": "Immm", "property": "electric field gradients and quadrupole couplings", "method": {"name": "r²SCAN", "program": "dft", "known_error": "These runs use's own PAW data, which differ from the ground state's."}, "notes": ["The gradients are for atoms at rest. Vzz is the tensor's principal value of largest size. A coupling is the size of eQVzz/h, for the isotope's tabulated quadrupole moment Q (Stone, IAEA, INDC(NDS)-0833, 2021). A site's number counts its element's sites in the structure's order.", "Spin–orbit coupling is left out, which can move the gradients at and beside Pt and Au. In our tests it moved some heavy elements' by next to nothing, and Bi's in Bi₂Se₃ by over half.", "We haven't compared a gradient at Pt with measurement, so the known error doesn't cover it."], "caution": "Some of these results are doubtful; see the notes after them.", "structure": {"cell": {"a": 3.65, "b": 7.75, "c": 10.548}, "sites": [["Pt", "2a", 0, 0, 0], ["Cu", "4h", 0, 0.2678, 0.5], ["Cu", "4j", 0.5, 0, 0.1749], ["Cu", "8l", 0, 0.2447, 0.1686], ["Au", "4i", 0, 0, 0.3575]], "relaxed_in": "r²SCAN", "starting_structure": "a calculated one from the Alexandria database"}, "values": {"sites": {"Pt": {"Vzz_1e21_V_per_m2": -4.16, "asymmetry": 0.62}, "Cu1": {"Vzz_1e21_V_per_m2": 1.48, "asymmetry": 0.89, "isotope": "63Cu", "quadrupole_coupling_size_MHz": 7.86, "highest_NQR_line_MHz": 4.41}, "Cu2": {"Vzz_1e21_V_per_m2": 2.07, "asymmetry": 0.23, "isotope": "63Cu", "quadrupole_coupling_size_MHz": 11.0, "highest_NQR_line_MHz": 5.55}, "Cu3": {"Vzz_1e21_V_per_m2": -1.37, "asymmetry": 0.37, "isotope": "63Cu", "quadrupole_coupling_size_MHz": 7.27, "highest_NQR_line_MHz": 3.72}, "Au": {"Vzz_1e21_V_per_m2": 9.78, "asymmetry": 0.91, "Vzz_axis": "along a", "isotope": "197Au", "quadrupole_coupling_size_MHz": 129, "highest_NQR_line_MHz": 73.0}}}, "ground_state": {"method": "r²SCAN", "program": "dft", "energy_above_hull_meV_per_atom": 82, "magnetic_order": "none"}, "notes_on_the_results": {"notes": ["By Löwdin's projections in the DFT code, Au's d orbitals hold 9.76 electrons, and dxy + dx²−y² − (dxz + dyz)/2 − dz² is −0.02, with z along the axis of Vzz. These counts move charge from anions to cations, so they compare only between sites with like neighbours, and to about 0.03 electron. A positive imbalance makes Vzz more positive, but uneven p orbitals, which aren't counted, often outweigh it.", "The gradient at Pt is what is left of large parts that cancel.", "The gradient at Au is less sure than the known error says. Those of linear gold(I) were 11 to 38% too small, and those of square-planar gold(III) up to 1.9 mm/s off, most of all where the measured one is near zero.", "At Pt, Cu1, Cu2 and Cu3, a coarser mesh of k-points may change the gradient by up to a quarter, or by 0.04 × 10²¹ V/m² where it is small.", "Where the asymmetry is near 1, Vzz's sign and axis say little."]}, "run_times": {"this_property": ["r²SCAN single point with electric field gradients (11 atoms, 1,296 k-points): 99 s on 4 vCPUs (Intel Xeon).", "r²SCAN single point with electric field gradients on a coarser k-mesh as a check (11 atoms, 675 k-points): 77 s on 4 vCPUs (Intel Xeon).", "r²SCAN single point (11 atoms, 675 k-points): 63 s on 4 vCPUs (Intel Xeon).", "Together these used 16 vCPU-minutes."]}}